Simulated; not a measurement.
{"formula": "BaMgF4", "space_group": "Cmc2_1", "property": "point defect", "of": {"defect": "interstitial H"}, "method": {"name": "r²SCAN supercell at one k-point, searched from several starting structures in PBEsol, relaxed in VASP, given its energies by single points in our DFT code, corrected for its size, and set against HSE06's band edges", "program": "VASP 6.6.1 for the supercells' structures, with our DFT code for their energies, our DFT code for the band edges and the permittivity, and pydefect 0.10.1 for the correction", "known_error": "Hydrogen's levels were 0.07 eV from measured ones on average in eight semiconductors, though in wide gaps it came out deep where a shallow state is also seen; formation energies were 0.5 eV off for Schottky and Frenkel pairs, nearly all in halides, and a like calculation of neutral oxygen vacancies was 0.8 eV off. All those tests but the oxygen vacancies' had VASP's energies for the supercells, and not our DFT code's. The cells weren't relaxed again in our DFT code, which would usually change the energies only slightly."}, "notes": ["Charges from +1 to −1 were calculated, in a supercell of 48 atoms whose images lie 9.5 Å apart. There, at one mean-value k-point, away from Γ, VASP relaxed eleven defect structures with PBEsol, and then, with r²SCAN, the best at each charge that the defect held. A relaxation stops, often at its first step in the second functional, once it is predicted to gain under 4 meV more in the first or 8 meV in the second, and that gain is counted. One that runs out of steps may have up to 50 meV left. The size correction (after Kumagai and Oba) uses a static permittivity of 8.0 to 15.4 by axis.", "Only its likeliest places were calculated, so a lower one may have been missed. Only the nearest neighbours are listed, so longer bonds may be left out. HSE06 often makes so wide a gap too narrow, by a few tenths of an eV or, in the widest, by over 2 eV, so levels may lie further from one edge or both than is given, and one just inside the true gap may be missed. The edges' error also passes into the formation energies of charged states, and of those with a shallow or localised carrier.", "The remaining notes are on the crystal's structure and ground state.", "The gap of a halide in r²SCAN is typically 25 to 35% too narrow, by our tests."], "values": {"host_band_gap_eV": 9.31, "stable_charges": [1, -1], "transition_levels": [{"charges": "+1/-1", "above_valence_band_eV": 6.43, "below_conduction_band_eV": 2.89}], "formation_energy_with_fermi_level_at_valence_band_top_eV": {"+1": -3.68, "0": 3.27, "-1": 9.17}, "formation_energy_with_fermi_level_in_mid_gap_eV": 0.97, "growth_for_these_energies": {"favours_the_defect": "most", "chemical_potentials_from_elements_at_0_K_eV": {"H": -0.71}, "in_equilibrium_with": ["H₂ gas at 1000 K and 1 bar"]}}, "structure": {"cell": {"a": 4.124, "b": 14.477, "c": 5.819}, "sites": [["Ba", "4a", 0, 0.148, 0], ["Mg", "4a", 0, 0.4141, 0.0366], ["F", "4a", 0, 0.079, 0.5453], ["F", "4a", 0, 0.3039, 0.2337], ["F", "4a", 0, 0.333, 0.772], ["F", "4a", 0, 0.4753, 0.3462]], "relaxed_in": "r²SCAN", "starting_structure": "a measured one from the Crystallography Open Database"}, "ground_state": {"method": "r²SCAN", "program": "our DFT code", "energy_above_hull_meV_per_atom": 4, "magnetic_order": "none"}, "notes_on_the_results": {"notes": ["Aligned by the mean electrostatic potential, HSE06's valence-band top lies 1.07 eV below r²SCAN's, and its conduction-band bottom 0.29 eV above r²SCAN's, whose gap is 7.95 eV with the supercell's settings. Unless it is said below, a deep level stays put while those edges move, so its depth changes by that edge's shift.", "The formation energies and levels are from single points in our DFT code with r²SCAN, at the same k-point, on the structures that VASP relaxed: the perfect cell's and the defect's at charges of +1, 0 and −1. The elements' energies are our DFT code's too, as the chemical potentials are. The structures, the spins and the orbitals that decide which states count are VASP's. So are r²SCAN's own gap and band edges above.", "The level (+1/−1) takes more than one electron at once (negative U), and there the charge 0 lies 0.53 eV higher.", "At a charge of +1, it has 2 F at 1.10 to 1.18 Å. At a charge of −1, it has 1 Mg at 2.00 Å, 2 F at 2.35 to 2.43 Å and 2 Ba at 2.62 to 2.75 Å, and one F atom has moved 0.7 Å away from it.", "H₂ is taken as no richer than at 1000 K and 1 bar, and all else is at 0 K. Steam and hydrogen's other gaseous compounds are counted only as solids at 0 K, so in a crystal that hydrogen reduces easily the true formation energy is higher. With the Fermi level less than 3.68 eV above the valence-band top, or less than 0.14 eV below the conduction-band bottom, its energy is below zero, so it would form until it had pushed the Fermi level back."]}, "run_times": {"this_property": ["Our DFT code, r²SCAN single point, 5 runs: from 9 s (12 atoms, 48 k-points) to 38 s (49 atoms, 1 k-point, spin-polarised) on 4 vCPUs, summing to 91 s.", "Our DFT code, HSE06 single point with band energies (12 atoms, 36 k-points, bands at 3 k-points): 46 s on 16 vCPUs (AMD EPYC).", "Our DFT code, r²SCAN single point with band energies (12 atoms, 135 k-points, bands at 4 k-points): 18 s on 4 vCPUs (AMD EPYC).", "Our DFT code, r²SCAN DFPT Γ-point phonons, permittivity and Born charges with their ground state (12 atoms, 48 k-points, further k-points of its own for the field's response): 18 s on 16 vCPUs (AMD EPYC).", "pydefect, finite-size charge corrections, 12 runs: 2 to 3 s each on 4 vCPUs (AMD EPYC), summing to 28 s.", "Its runs, timed or not, include those on the perfect crystal, and any on an element, but not those behind its hull of competing phases."]}}